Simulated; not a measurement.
{"formula": "Sc4PdPtCu2", "space_group": "R-3m", "property": "electric field gradients and quadrupole couplings", "method": {"name": "r²SCAN", "program": "our DFT code", "known_error": "These runs use's own PAW data, which differ from the ground state's."}, "notes": ["The gradients are for atoms at rest. Vzz is the tensor's principal value of largest size. A coupling is the size of eQVzz/h, for the isotope's tabulated quadrupole moment Q (Stone, IAEA, INDC(NDS)-0833, 2021). A site's number counts its element's sites in the structure's order.", "Spin–orbit coupling is left out, which can move the gradients at and beside Pt. In our tests it moved some heavy elements' by next to nothing, and Bi's in Bi₂Se₃ by over half.", "We haven't compared a gradient at Pt with measurement, so the known error doesn't cover it."], "caution": "Some of these results are doubtful; see the notes after them.", "structure": {"cell": {"a": 4.613, "c": 22.613}, "sites": [["Sc", "6c", 0, 0, 0.1256], ["Sc", "6c", 0, 0, 0.3757], ["Pd", "3a", 0, 0, 0], ["Pt", "3b", 0, 0, 0.5], ["Cu", "6c", 0, 0, 0.2509]], "relaxed_in": "r²SCAN", "starting_structure": "a calculated one from the Alexandria database"}, "values": {"sites": {"Sc1": {"Vzz_1e21_V_per_m2": 0.69, "asymmetry": 0.0, "isotope": "45Sc", "quadrupole_coupling_size_MHz": 3.67, "highest_NQR_line_MHz": 0.785}, "Sc2": {"Vzz_1e21_V_per_m2": -0.69, "asymmetry": 0.0, "isotope": "45Sc", "quadrupole_coupling_size_MHz": 3.65, "highest_NQR_line_MHz": 0.782}, "Pd": {"Vzz_1e21_V_per_m2": -0.29, "asymmetry": 0.0, "isotope": "105Pd", "quadrupole_coupling_size_MHz": 4.66, "highest_NQR_line_MHz": 1.4}, "Pt": {"Vzz_1e21_V_per_m2": 1.16, "asymmetry": 0.0, "Vzz_axis": "along c (towards a neighbouring Sc)"}, "Cu": {"Vzz_1e21_V_per_m2": -0.07, "asymmetry": 0.0, "isotope": "63Cu", "quadrupole_coupling_size_MHz": 0.397, "highest_NQR_line_MHz": 0.198}}}, "ground_state": {"method": "r²SCAN", "program": "our DFT code", "energy_above_hull_meV_per_atom": 3, "magnetic_order": "none"}, "notes_on_the_results": {"notes": ["By Löwdin's projections in our DFT code, Pt's d orbitals hold 9.00 electrons, and dxy + dx²−y² − (dxz + dyz)/2 − dz² is 0.00, with z along the axis of Vzz. These counts move charge from anions to cations, so they compare only between sites with like neighbours, and to about 0.03 electron. A positive imbalance makes Vzz more positive, but uneven p orbitals, which aren't counted, often outweigh it.", "The gradient at Pd and Pt is what is left of large parts that cancel. In our repeats of gradients over 0.3 × 10²¹ V/m² that passed our other checks, our DFT code's and VASP's sizes differed by over a quarter at 3 of 36 sites of Pd.", "At Sc1, Sc2, Pd and Cu, a coarser mesh of k-points may change the gradient by up to a quarter, or by 0.04 × 10²¹ V/m² where it is small."]}, "run_times": {"this_property": ["Our DFT code, r²SCAN single point with electric field gradients (8 atoms, 2,916 k-points): 88 s on 4 vCPUs (Intel Xeon).", "Our DFT code, r²SCAN single point with electric field gradients on a coarser k-mesh as a check (8 atoms, 1,372 k-points): 43 s on 4 vCPUs (Intel Xeon).", "Our DFT code, r²SCAN single point (8 atoms, 864 k-points): 25 s on 4 vCPUs (AMD EPYC).", "Together these used 10 vCPU-minutes."]}}